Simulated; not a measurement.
{"material": "amorphous SiO₂/largely crystalline HfO₂ with an oxide layer of 50% B and 50% Lu", "family": "dipole layers between amorphous silica and largely crystalline hafnia", "design": {"dopant": "B", "codopant": "Lu", "share": 50}, "added_cations_1e14_per_cm2": {"B": 3.63, "Lu": 3.63}, "method": "Learned potentials made this structure. NEP89 quenched the two films, and PET-MAD relaxed them, and then, with every mass set to 25 u, melted the middle of the stack at 5000 K, held it at 3200 K for 4.5 ps, cooled it to 1400 K in 9 ps and then to 100 K, and relaxed it. r²SCAN at 500 eV (PAW, Γ point, dipole correction) then relaxed it for up to 12 steps, towards 0.12 eV/Å. Atoms tagged 0 stayed where the potentials put them, and those tagged 2 moved as one body. The undoped stacks' and crystalline oxides' values were calculated beforehand in the DFT code, with the same PAW files. A threshold shift is the vacuum step of a blank, which is the same stack with a layer of HfO₂, less this stack's.", "check_against_measurements": "This method missed its check: for six elements, differences between mean shifts were 0.32 V off, where 0.25 was allowed and predicting no change gives 0.44. That supports a large change's direction, and not its size. The other quantities are unchecked. No measured shift was compared for B. No measured shift was compared for Lu.", "limits": "There is no silicon channel, gate metal or fixed charge, and the layer was put at the interface by hand. The potentials have no explicit long-range electrostatics. PET-MAD's energies favour large dipoles more than r²SCAN's do, so it probably exaggerates differences between layers. The slab's free faces can set its gap. The melt's height is fixed by an assumed volume for each oxide, which the added thickness mostly repeats.", "note": "This is one small glass. Its step scatters from glass to glass by 0.6 to 1.2 V, depending on the layer, so only the mean of many is a prediction. A state's shares are as the DFT code divides it among the atoms, and another division would give other shares.", "zero_of_the_shifts": "The blank only adds HfO₂ to HfO₂, which should shift nothing, yet its vacuum step lies 0.26 ± 0.05 V from that of the stack with no layer, for an unknown cause. So the zero of these shifts is unsure by about that much, and those from the blank were mostly more negative than the measured ones. This layer's mean shift is negative from the blank and positive from the stack with no layer, so the calculation doesn't show which way it moves a threshold.", "threshold_shift_of_all_cells_V": {"mean": -0.141, "standard_error": 0.079, "cells": 125, "mean_from_the_stack_with_no_layer": 0.133}, "r2SCAN": {"vacuum_step_hafnia_less_silica_eV": -1.725, "slab_gap_eV": 3.951, "highest_filled_state_shares": {"Si": 0.03, "O": 0.93, "Hf": 0.0, "Lu": 0.04, "B": 0.0}, "lowest_empty_state_shares": {"Si": 0.0, "O": 0.41, "Hf": 0.58, "Lu": 0.0, "B": 0.0}, "threshold_shift_V": 0.484, "largest_force_left_eV_per_angstrom": 0.479, "dopants": {"B": {"effective_coordination_number": 2.93, "oxygen_bond_angstrom": 1.369, "share_of_its_oxygens_on_Si": 0.33, "share_of_its_oxygens_on_Hf": 0.83}, "Lu": {"effective_coordination_number": 4.79, "oxygen_bond_angstrom": 2.18, "share_of_its_oxygens_on_Si": 0.47, "share_of_its_oxygens_on_Hf": 0.65}}, "Si_O_Si_bridges": 41, "oxygens_on_one_Si": 14, "O_O_bonds": 0}, "structure_from_the_learned_potentials": {"cell_angstrom": [10.5, 10.5, 29.0], "elements": "Si Si O O O O Si Si O Si Si Si O O Si O O O O O Si Si Si O Si Si O O Si Si O Si O O O O O Si Si O O O O O O O O O O O Si O Si O O O Si O O O Si O O O O O O O O Si Si O O O O O Hf Hf Hf O O O Hf O O O O O Hf O Hf O Hf O O O O Hf O O Hf O Hf Hf Hf O O Hf Hf O Hf O O O O O Hf O O O O O Hf Hf Hf O Hf O Hf O O O O O O Hf O O O O O Hf O Hf Lu O B O O O O Lu B O B B O O Lu O O O O Lu", "tags": "11101110100010000010101010011111000100001110011001001010010111100110010111211111121212222121212112221222111211222212111221212112221111222222112111111111111111111111", "positions_angstrom": [[4.412, 3.23, 13.863], [8.127, 1.073, 9.27], [1.963, 5.771, 9.677], [2.651, 1.291, 7.286], [2.806, 6.913, 12.781], [9.927, 8.89, 11.226], [3.995, 7.853, 12.147], [8.625, 1.405, 6.177], [9.129, 6.53, 11.765], [2.862, 2.906, 7.217], [1.826, 6.92, 8.57], [10.411, 3.842, 6.127], [1.129, 5.232, 12.933], [6.499, 3.457, 7.45], [7.624, 4.631, 7.494], [4.256, 3.054, 6.295], [7.015, 5.874, 6.67], [8.949, 10.359, 5.754], [6.53, 4.546, 11.251], [7.37, 8.236, 5.628], [10.482, 10.39, 11.094], [3.783, 0.12, 7.324], [2.689, 4.365, 10.009], [3.461, 9.398, 6.293], [8.594, 8.008, 11.579], [7.291, 8.768, 8.835], [8.755, 1.414, 7.82], [0.296, 2.955, 13.298], [7.763, 5.395, 15.934], [7.742, 3.924, 10.362], [9.371, 1.49, 14.896], [5.191, 5.172, 11.821], [2.096, 7.242, 5.423], [6.136, 8.044, 7.945], [7.091, 1.838, 5.691], [2.886, 3.191, 13.29], [9.135, 4.276, 7.04], [0.604, 6.722, 5.911], [6.324, 7.329, 6.481], [3.176, 3.6, 8.675], [2.673, 9.206, 16.627], [10.471, 0.481, 12.606], [7.397, 2.387, 9.87], [7.843, 4.937, 9.058], [9.776, 2.42, 5.545], [7.568, 8.126, 10.295], [1.498, 8.411, 9.079], [1.421, 3.504, 6.71], [3.222, 7.095, 7.746], [1.504, 1.015, 14.731], [3.409, 7.758, 6.268], [8.639, 8.682, 7.876], [1.575, 3.672, 12.563], [4.869, 7.239, 5.759], [3.399, 8.461, 10.786], [10.0, 7.893, 5.646], [8.78, 8.806, 6.227], [1.537, 10.453, 10.529], [7.026, 10.352, 9.082], [8.967, 3.824, 11.373], [0.218, 1.39, 13.896], [5.009, 4.664, 13.363], [1.66, 3.51, 10.959], [5.224, 0.85, 7.099], [3.758, 9.966, 8.785], [9.112, 1.311, 18.893], [3.968, 4.633, 10.925], [0.204, 5.249, 5.29], [0.657, 6.54, 7.528], [2.569, 9.403, 9.796], [5.748, 2.313, 6.578], [9.416, 0.697, 10.187], [5.185, 6.785, 11.831], [8.852, 8.885, 19.025], [7.854, 2.484, 23.704], [6.08, 5.424, 15.868], [7.346, 7.452, 18.637], [1.762, 4.315, 19.077], [4.41, 7.142, 19.68], [6.458, 9.582, 20.007], [4.191, 3.184, 15.492], [2.604, 5.988, 23.698], [9.132, 4.54, 19.924], [10.295, 2.487, 23.647], [1.304, 2.689, 20.108], [7.856, 5.982, 23.7], [2.597, 9.488, 23.702], [10.249, 7.739, 21.691], [9.0, 7.736, 23.277], [5.554, 0.323, 17.944], [6.413, 9.484, 22.177], [0.613, 1.602, 17.222], [9.001, 0.733, 23.279], [2.955, 1.065, 18.637], [7.526, 4.23, 21.888], [6.224, 6.308, 20.035], [5.456, 3.613, 18.151], [3.747, 0.735, 23.277], [4.999, 0.734, 21.693], [7.529, 0.731, 21.891], [9.392, 2.517, 17.238], [5.0, 7.733, 21.69], [3.747, 7.737, 23.274], [3.75, 4.236, 23.279], [7.571, 10.484, 18.498], [0.678, 7.319, 17.723], [10.285, 4.089, 18.388], [1.164, 5.989, 22.171], [7.965, 8.308, 14.995], [2.462, 3.689, 17.325], [6.414, 5.983, 22.176], [7.528, 7.735, 21.889], [4.999, 4.234, 21.694], [10.251, 0.735, 21.692], [1.034, 9.363, 20.04], [10.296, 5.988, 23.644], [4.688, 9.184, 16.954], [3.912, 9.046, 19.186], [8.47, 3.97, 16.028], [2.277, 7.739, 21.883], [2.279, 0.738, 21.886], [3.431, 5.548, 18.907], [6.413, 2.481, 22.177], [4.542, 0.432, 19.615], [1.161, 9.488, 22.172], [7.679, 3.644, 18.94], [10.478, 7.759, 19.512], [10.292, 9.488, 23.647], [1.164, 2.487, 22.174], [2.602, 2.488, 23.703], [7.186, 9.02, 17.124], [0.904, 5.9, 20.078], [8.817, 6.404, 19.719], [6.106, 2.143, 19.915], [5.038, 9.484, 23.645], [9.001, 4.232, 23.275], [5.044, 2.484, 23.651], [5.046, 5.988, 23.65], [7.849, 9.484, 23.71], [2.278, 4.237, 21.888], [7.925, 1.154, 16.66], [4.214, 4.595, 16.988], [10.25, 4.233, 21.689], [1.077, 8.186, 16.051], [9.351, 4.999, 12.989], [9.771, 8.828, 15.558], [6.375, 3.146, 19.009], [1.252, 6.879, 14.586], [8.087, 6.448, 17.113], [5.245, 2.01, 13.302], [3.968, 6.327, 15.906], [0.781, 0.826, 19.254], [8.254, 0.804, 15.371], [7.528, 10.397, 14.682], [5.27, 6.593, 15.624], [1.776, 6.398, 13.451], [4.496, 0.179, 15.625], [8.242, 6.187, 14.583], [5.508, 0.077, 13.87], [5.775, 7.83, 15.341], [5.368, 7.387, 17.959], [4.476, 9.061, 13.028], [7.914, 8.483, 13.002], [2.726, 1.459, 16.399]]}, "structure_after_r2SCAN": {"cell_angstrom": [10.5, 10.5, 29.0], "elements": "Si Si O O O O Si Si O Si Si Si O O Si O O O O O Si Si Si O Si Si O O Si Si O Si O O O O O Si Si O O O O O O O O O O O Si O Si O O O Si O O O Si O O O O O O O O Si Si O O O O O Hf Hf Hf O O O Hf O O O O O Hf O Hf O Hf O O O O Hf O O Hf O Hf Hf Hf O O Hf Hf O Hf O O O O O Hf O O O O O Hf Hf Hf O Hf O Hf O O O O O O Hf O O O O O Hf O Hf Lu O B O O O O Lu B O B B O O Lu O O O O Lu", "tags": "11101110100010000010101010011111000100001110011001001010010111100110010111211111121212222121212112221222111211222212111221212112221111222222112111111111111111111111", "positions_angstrom": [[4.694, 3.165, 13.721], [8.147, 1.067, 9.267], [2.026, 5.782, 9.686], [2.651, 1.291, 7.286], [3.002, 6.7, 12.597], [9.97, 8.835, 11.133], [4.112, 7.805, 12.091], [8.625, 1.405, 6.177], [9.109, 6.558, 11.816], [2.862, 2.906, 7.217], [1.826, 6.92, 8.57], [10.411, 3.842, 6.127], [1.282, 5.188, 13.185], [6.499, 3.457, 7.45], [7.624, 4.631, 7.494], [4.256, 3.054, 6.295], [7.015, 5.874, 6.67], [8.949, 10.359, 5.754], [6.817, 4.581, 11.385], [7.37, 8.236, 5.628], [10.504, 10.34, 11.045], [3.783, 0.12, 7.324], [2.863, 4.437, 10.009], [3.461, 9.398, 6.293], [8.603, 8.027, 11.526], [7.291, 8.768, 8.835], [8.755, 1.414, 7.82], [0.571, 2.808, 13.299], [8.126, 5.555, 15.755], [7.899, 3.922, 10.352], [9.608, 1.554, 14.865], [5.396, 5.219, 11.734], [2.096, 7.242, 5.423], [6.136, 8.044, 7.945], [7.091, 1.838, 5.691], [3.069, 3.096, 13.484], [9.135, 4.276, 7.04], [0.604, 6.722, 5.911], [6.324, 7.329, 6.481], [3.176, 3.6, 8.675], [3.084, 9.548, 16.439], [10.42, 0.409, 12.564], [7.459, 2.388, 9.911], [7.843, 4.937, 9.058], [9.776, 2.42, 5.545], [7.566, 8.091, 10.26], [1.512, 8.403, 9.102], [1.421, 3.504, 6.71], [3.222, 7.095, 7.746], [1.631, 0.571, 14.604], [3.409, 7.758, 6.268], [8.639, 8.682, 7.876], [1.81, 3.667, 12.706], [4.869, 7.239, 5.759], [3.48, 8.453, 10.762], [10.0, 7.893, 5.646], [8.78, 8.806, 6.227], [1.576, 10.434, 10.548], [7.026, 10.352, 9.082], [9.226, 3.833, 11.229], [0.392, 1.247, 13.837], [5.098, 4.667, 13.234], [1.981, 3.615, 11.115], [5.224, 0.85, 7.099], [3.758, 9.966, 8.785], [9.473, 1.386, 18.572], [4.287, 4.729, 10.679], [0.204, 5.249, 5.29], [0.657, 6.54, 7.528], [2.599, 9.383, 9.804], [5.748, 2.313, 6.578], [9.444, 0.658, 10.149], [5.385, 6.833, 11.771], [9.166, 9.035, 18.761], [8.193, 2.545, 23.402], [6.451, 5.476, 15.642], [7.625, 7.626, 18.487], [2.103, 4.367, 18.73], [4.68, 7.232, 19.412], [6.784, 9.58, 19.705], [4.712, 3.095, 15.354], [2.943, 6.05, 23.396], [9.533, 4.675, 19.601], [10.635, 2.548, 23.345], [1.581, 2.782, 19.809], [8.195, 6.044, 23.397], [2.936, 9.549, 23.399], [10.588, 7.8, 21.388], [9.339, 7.797, 22.974], [5.767, 0.303, 17.678], [6.752, 9.545, 21.874], [0.955, 1.706, 16.917], [9.34, 0.794, 22.977], [3.25, 1.185, 18.362], [7.866, 4.291, 21.585], [6.516, 6.382, 19.75], [5.826, 3.699, 17.982], [4.087, 0.796, 22.975], [5.339, 0.795, 21.39], [7.868, 0.792, 21.589], [9.728, 2.626, 16.94], [5.339, 7.794, 21.388], [4.087, 7.798, 22.972], [4.089, 4.297, 22.976], [7.852, 10.652, 18.274], [0.984, 7.714, 17.326], [10.637, 4.214, 18.022], [1.503, 6.05, 21.869], [8.239, 8.505, 14.854], [2.832, 3.714, 17.012], [6.753, 6.044, 21.874], [7.867, 7.796, 21.587], [5.339, 4.295, 21.392], [10.59, 0.796, 21.389], [1.329, 9.45, 19.77], [10.636, 6.049, 23.342], [5.106, 9.309, 16.459], [4.065, 9.127, 19.304], [8.882, 4.15, 15.659], [2.617, 7.8, 21.58], [2.618, 0.799, 21.583], [3.761, 5.607, 18.588], [6.752, 2.542, 21.875], [4.766, 0.43, 19.355], [1.5, 9.549, 21.869], [8.1, 3.717, 18.619], [10.803, 7.887, 19.152], [10.631, 9.549, 23.344], [1.504, 2.548, 21.871], [2.942, 2.549, 23.4], [7.535, 9.173, 16.832], [1.207, 5.973, 19.723], [9.14, 6.524, 19.477], [6.62, 2.085, 19.539], [5.378, 9.545, 23.342], [9.34, 4.293, 22.972], [5.384, 2.545, 23.348], [5.385, 6.049, 23.348], [8.188, 9.545, 23.407], [2.618, 4.298, 21.585], [8.02, 1.417, 16.486], [4.6, 4.601, 16.747], [10.59, 4.294, 21.386], [1.399, 8.693, 15.693], [9.464, 4.959, 12.936], [10.024, 9.134, 15.271], [6.813, 3.18, 18.718], [1.548, 7.236, 14.389], [8.359, 6.523, 17.005], [5.448, 2.023, 12.922], [4.324, 6.357, 15.701], [1.097, 0.901, 18.956], [8.382, 0.977, 15.242], [7.735, 10.582, 14.49], [5.616, 6.618, 15.406], [1.975, 6.432, 13.412], [4.964, 0.25, 15.149], [8.583, 6.437, 14.466], [5.858, 0.036, 13.326], [6.114, 7.856, 15.11], [5.646, 7.646, 17.765], [4.488, 9.004, 13.037], [7.869, 8.7, 12.834], [3.063, 1.424, 16.129]]}, "run_times": ["melt and quench of 2 cells with the learned potential PET-MAD, 64 runs (164 atoms): 3,859 to 5,714 s each on 4 vCPUs (AMD EPYC, Intel Xeon).", "r²SCAN relaxation, 127 runs (164 atoms): 118 to 786 s each on 16 vCPUs (AMD EPYC, Intel Xeon).", "HSE06 single point, 4 runs (164 atoms): 453 to 815 s each on 16 vCPUs (AMD EPYC, Intel Xeon)."]}